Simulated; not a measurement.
{"formula": "SrPdO3", "space_group": "Cmcm", "property": "band gap under pressure", "method": {"name": "r²SCAN, from cells of slightly less and more volume with the shape and atoms relaxed, at 0 K", "program": "dft", "known_error": "In our tests of r²SCAN on nine mostly stiff crystals without moments, the gap's dE/d ln V was on average 1.0 eV from the measured one and its dE/dP 7 meV per GPa, though a soft crystal's error per GPa can be many times that."}, "caution": "The crystal's structure or ground state is in some doubt; see the notes after the results.", "structure": {"cell": {"a": 3.167, "b": 10.214, "c": 7.582}, "sites": [["Sr", "4c", 0, 0.2497, 0.25], ["Pd", "4a", 0, 0, 0], ["O", "4c", 0, 0.9318, 0.25], ["O", "8f", 0, 0.3771, 0.5431]], "relaxed_in": "r²SCAN", "starting_structure": "a calculated one from the Open Quantum Materials Database"}, "values": {"gap_slope_with_pressure_meV_per_GPa": 9.4, "gap_slope_with_log_volume_eV": -1.43, "least_direct_gap_slope_with_log_volume_eV": -1.53, "hydrostatic_bulk_modulus_GPa": 151}, "ground_state": {"method": "r²SCAN", "program": "dft", "energy_above_hull_meV_per_atom": 23, "band_gap_eV": 0.86, "magnetic_order": "none"}, "notes_on_the_results": {"notes": ["With 2% less and more volume (steps of 0.02 in ln V), and the shape and atoms relaxed, the pressure changes by +3.16 and −2.88 GPa, which is a bulk modulus of 151 GPa. Each 1% of volume changes a by 0.30%, b by 0.45% and c by 0.25%.", "The r²SCAN gap changes by +29 meV when squeezed and by −28 meV when stretched, so dE/d ln V is −1.43 eV and dE/dP is 9.4 meV per GPa.", "The least direct gap changes by +31 meV when squeezed and by −30 meV when stretched, so its dE/d ln V is −1.53 eV and its dE/dP is 10.1 meV per GPa.", "The remaining notes are on the crystal's structure and ground state.", "Another structure of this formula, one from OQMD in space group C222_1, lies 14 meV per atom below the crystal.", "In our tests on compounds of Rh, Ir, Pd, Pt or Au with oxygen or a halogen, so narrow a gap in r²SCAN was typically 45 to 65% narrower than HSE06's, which may itself be too wide."]}, "run_times": {"this_property": ["r²SCAN relaxation in a fixed cell, 6 runs (10 atoms, 324 k-points): from 7 s (1 step) to 13 s (3 steps) on 16 vCPUs (Intel Xeon), summing to 62 s.", "r²SCAN single point with band energies, 3 runs (10 atoms): from 16 s to 31 s (both of those: 180 k-points, bands at 65 k-points) on 4 vCPUs (Intel Xeon), summing to 74 s.", "Together these used 21 vCPU-minutes."]}}